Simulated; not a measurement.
{"molecule": "La(OH)", "what": "How hydroxolanthanum ionises, takes up an electron and breaks into ions, in the gas", "formula": "HLaO", "ligands": {"OH": "hydroxo"}, "about": "Each species is calculated as one molecule in vacuum, in its lowest form found. Molecules are chosen to fill series, and some have never been made.", "series": ["The ions of M(OH), in the gas", "The ions of LaX, in the gas", "The ions of La(OH)ₙ, in the gas", "Ions by the loss of OH from M(OH), in the gas", "Ions by the loss of X from LaX, in the gas", "Ions by the loss of OH from La(OH)ₙ, in the gas"], "method": {"program": "PySCF 2.15.1, with density fitting. Our own code converges most of its orbitals, by direct minimisation, moves the atoms, and does some of its sums in a faster order.", "structures": "Relaxed in ωB97X-D3(BJ) and def2-TZVP (def2-SVP on C and H past 12 atoms), with core potentials beyond Kr, and with diffuse s and p functions for an anion. Differences of its forces gave the harmonic vibrations. Hirshfeld's charges and spins rest on spherical, spin-restricted Hartree–Fock atoms in their ground configurations, with fractional fillings.", "search": "A neutral's shapes, conformers and spins were searched with the learned potential OrbMol-v2, and then with DFT. Each ion was relaxed in its likely spins, first in def2-SVP, from the neutral's structure, from forms that the potential proposed and, with up to 8 atoms, from stretched and bent ones. It's the lowest form that any start reached, even if its bonds changed. Other isomers weren't searched for, and may lie lower.", "energies": "Differences of single points on those structures, with all electrons and scalar relativity (X2C), in x2c-TZVPPall with diffuse s, p and d functions (on H, x2c-TZVPall with a diffuse s). Each electronic state is the lowest found in ωB97X-D3(BJ), and the other methods start from it. Open shells are unrestricted, and so is a singlet where that was found to lower it. The main method is ωB97M-V, whose VV10 term is added after convergence, and B2GP-PLYP is a double hybrid. Each species has the spin that is lowest in ωB97M-V, unless all three other functionals put another lower. PBE0, and r²SCAN more so, tend to spread a hole or an extra electron too widely, which makes such ions too stable. An anion counts only if it holds its electron, in ωB97M-V and at its own structure, since the energy of one that doesn't depends on the basis.", "CCSD(T)": "On BHandHLYP's determinant of the same state, in x2c-QZVPPall with diffuse s to f functions (on H, x2c-TZVPPall with diffuse s and p). The empty orbitals are cut to the natural ones with fillings over about 10⁻⁴, and MP2 adds the rest. The valence is correlated, with the outer core of groups 1 to 12 and the filled d shell of groups 13 and 14. It isn't extrapolated to a complete basis.", "shared_terms": "Every method's value includes the same spin–orbit shift, from two-component X2C with Boettger's screening, in a split-valence basis, with 30% exact and 70% non-collinear Slater exchange, whose spin part is scaled where a transition metal's spin would otherwise change. In tests that scaling itself lowered a state by up to 0.14 eV (2% of an ionisation energy), and which states had it isn't recorded. The shift can also miss much of a degenerate level's lowering, which matters most in small radicals of heavy metals. Adiabatic values and thresholds are for 0 K, with the same unscaled zero-point energies. Vertical ones have none. An affinity is positive where the anion lies below the neutral.", "neutrals_whose_search_was_refined_in_PBE0-D3(BJ)_in_dft": ["OH"]}, "checks_against_measurements": ["On 24 measured vertical ionisation energies of transition metals' compounds (d⁰ and d¹⁰ halides and oxides, metallocenes and two carbonyls), ωB97M-V is off by a mean of 0.22 eV (2.3%), which passes the limit of 5% that was set beforehand, as do its trends. It had no case like this one, so this counts as unchecked.", "On 23 measured adiabatic ionisation energies of transition metals' compounds (small oxides, carbonyls, Cp compounds and three monofluorides), ωB97M-V is off by a mean of 0.22 eV (2.9%), which passes the limit of 5% that was set beforehand, as do its trends. It had no case like this one, so this counts as unchecked.", "On 36 measured adiabatic electron affinities of transition metals' compounds (mostly oxides and carbonyls, with only two halides), ωB97M-V is off by a mean of 0.20 eV (9.8%), which passes the limit of 12% that was set beforehand, as do its trends. It had no case like this one, so this counts as unchecked.", "On 14 measured vertical detachment energies (two thirds of them of metal halides' closed-shell anions), ωB97M-V is off by a mean of 0.13 eV (2.7%), but that is too few to judge. It gave no value for 1 more. Its mean signed error is -2.0%, and its largest is 0.22 eV. Its differences between related molecules are 17% off, and 5 of the 5 that are clearly not zero have the right sign. The other methods' mean errors are PBE0-D3(BJ) 11.1% on 14, r²SCAN-D4 15.0% on 14, B2GP-PLYP-D3(BJ) 5.4% on 14, CCSD(T) 1.2% on 14.", "On 16 measured thresholds of dissociative ionisation (of halomethanes, three hydrides and three carbonyls), ωB97M-V is off by a mean of 0.25 eV (2.1%), which passes the limit of 3% that was set beforehand, as do its trends. It had no case like this one, so this counts as unchecked.", "Vertical affinities and the other thresholds have no check of their own."], "check_of_the_search": "120 of these molecules, of up to 25 atoms, were drawn at random and calculated again from other starts, with twice the search. Of 63 main-group ones, 59 kept their ionisation energies and adiabatic affinity within 0.05 eV (about 0.5% of an ionisation energy), and in 1 a value changed by over 0.2 eV or only one search found the ion. Of 57 with a transition metal, 54 kept their ionisation energies and adiabatic affinity within 0.05 eV (about 0.5% of an ionisation energy), and in none a value changed by over 0.2 eV or only one search found the ion.", "check_in_a_second_code": "Psi4 1.11 repeated ωB97M-V's single points for 56 small molecules drawn at random, from its own first guess and with no search for the electronic state. Of 99 adiabatic ionisation energies and affinities, 88 agree within 0.02 eV (about 0.2% of an ionisation energy, or 1% of an affinity), and 9 differ by over 0.1 eV. In 8 of those Psi4's total energies are the higher, as they would be if it stopped in a higher state. The median difference is 0.3 meV. ", "doubts": ["One determinant may give only part of the spin–orbit lowering of the free La, so thresholds that produce it may be too high.", "One determinant may give only part of the spin–orbit lowering of the free La⁺, so thresholds that produce it may be too high.", "One determinant may give only part of the spin–orbit lowering of the free La⁻, so thresholds that produce it may be too high.", "Some of these results are doubtful; see the notes after them."], "ionisation": {"vertical_ionisation_energy": {"eV": {"ωB97M-V": 5.34, "PBE0-D3(BJ)": 5.33, "r²SCAN-D4": 5.34, "B2GP-PLYP-D3(BJ)": 5.44, "CCSD(T)": 5.54}, "agreement": "They agree on its sign, and span 0.21 eV (4% of ωB97M-V's).", "of_which_eV": {"spin–orbit": 0.02}}, "adiabatic_ionisation_energy": {"eV": {"ωB97M-V": 5.34, "PBE0-D3(BJ)": 5.32, "r²SCAN-D4": 5.33, "B2GP-PLYP-D3(BJ)": 5.44, "CCSD(T)": 5.54}, "agreement": "They agree on its sign, and span 0.22 eV (4% of ωB97M-V's).", "of_which_eV": {"zero-point": 0.01, "spin–orbit": 0.04}}, "the_ion's_relaxation_from_the_neutral's_structure_in_ωB97M-V_eV": -0.03, "the_orbital_that_is_emptied_in_ωB97M-V": {"percent_on": {"La 6s": 87, "La 5d": 9}, "rms_radius_Å": 2.4, "without_that_electron_it_is_a": "doublet"}}, "attachment": {"vertical_electron_affinity": {"eV": {"ωB97M-V": 0.31, "PBE0-D3(BJ)": 0.49, "r²SCAN-D4": 0.48, "B2GP-PLYP-D3(BJ)": 0.32, "CCSD(T)": 0.44}, "agreement": "They agree on its sign, and span 0.18 eV (58% of ωB97M-V's).", "of_which_eV": {"spin–orbit": 0.04}}, "adiabatic_electron_affinity": {"eV": {"ωB97M-V": 0.34, "PBE0-D3(BJ)": 0.49, "r²SCAN-D4": 0.49, "B2GP-PLYP-D3(BJ)": 0.35, "CCSD(T)": 0.46}, "agreement": "They agree on its sign, and span 0.15 eV (44% of ωB97M-V's).", "of_which_eV": {"zero-point": 0.02, "spin–orbit": 0.04}}, "anion's_vertical_detachment_energy": {"eV": {"ωB97M-V": 0.44, "PBE0-D3(BJ)": 0.59, "r²SCAN-D4": 0.57, "B2GP-PLYP-D3(BJ)": 0.46, "CCSD(T)": 0.57}, "agreement": "They agree on its sign, and span 0.15 eV (34% of ωB97M-V's).", "of_which_eV": {"spin–orbit": 0.04}}, "the_ion's_relaxation_from_the_neutral's_structure_in_ωB97M-V_eV": 0.0, "the_extra_electron's_orbital_in_the_relaxed_anion_in_ωB97M-V": {"percent_on": {"La 5d": 94, "beyond the free atoms' filled and partly filled shells": 6}, "rms_radius_Å": 1.9, "note": "One of the two states is a broken-symmetry singlet, which can make this orbital too local.", "without_that_electron_it_is_a": "singlet"}}, "breaking": {"a_threshold_is": "The least energy that an electron has to bring, for two parts at rest in their lowest forms. An ion can appear later than that, since no barrier or rate of breaking is calculated, and attachment happens only at the molecule's resonances, which aren't calculated either. A negative threshold means that the step gives out energy. To break a bond into neutrals or an ion pair, an electron usually has to excite the molecule first, which can take several eV more than the energy given. Only the breaks that are listed were calculated, and another, such as one within a ligand or the loss of H2 or HX, may need less.", "breaks": [{"parts": [{"species": "La", "name": "lanthanum atom", "spins": {"La": "doublet", "La⁺": "triplet", "La⁻": "triplet"}, "in_ωB97M-V_eV": {"adiabatic ionisation energy": 5.5, "adiabatic electron affinity": 0.22}}, {"species": "OH", "name": "hydroxyl radical", "spins": {"OH": "doublet", "OH⁺": "triplet", "OH⁻": "singlet"}, "in_ωB97M-V_eV": {"adiabatic ionisation energy": 12.98, "adiabatic electron affinity": 1.7}}], "thresholds": [{"bond dissociation energy at 0 K": "La(OH) → La + OH", "eV": {"ωB97M-V": 5.4, "PBE0-D3(BJ)": 5.21, "r²SCAN-D4": 5.2, "B2GP-PLYP-D3(BJ)": 5.4, "CCSD(T)": 5.44}, "agreement": "They agree on its sign, and span 0.24 eV (4% of ωB97M-V's).", "of_which_eV": {"zero-point": -0.1, "spin–orbit": -0.11}}, {"dissociative ionisation": "e⁻ + La(OH) → La⁺ + OH + 2 e⁻", "eV": {"ωB97M-V": 10.89, "PBE0-D3(BJ)": 10.71, "r²SCAN-D4": 10.73, "B2GP-PLYP-D3(BJ)": 10.99, "CCSD(T)": 11.11}, "agreement": "They agree on its sign, and span 0.40 eV (4% of ωB97M-V's).", "of_which_eV": {"zero-point": -0.1, "spin–orbit": -0.03}, "dissociation_energy_of_La(OH)⁺_into_these_in_ωB97M-V_eV": 5.55}, {"dissociative ionisation": "e⁻ + La(OH) → La + OH⁺ + 2 e⁻", "eV": {"ωB97M-V": 18.37, "PBE0-D3(BJ)": 18.16, "r²SCAN-D4": 18.19, "B2GP-PLYP-D3(BJ)": 18.33, "CCSD(T)": 18.36}, "agreement": "They agree on its sign, and span 0.21 eV (1% of ωB97M-V's).", "of_which_eV": {"zero-point": -0.14, "spin–orbit": -0.11}, "dissociation_energy_of_La(OH)⁺_into_these_in_ωB97M-V_eV": 13.03}, {"dissociative attachment": "e⁻ + La(OH) → La⁻ + OH", "eV": {"ωB97M-V": 5.18, "PBE0-D3(BJ)": 4.8, "r²SCAN-D4": 4.78, "B2GP-PLYP-D3(BJ)": 5.11, "CCSD(T)": 5.04}, "agreement": "They agree on its sign, and span 0.40 eV (8% of ωB97M-V's).", "of_which_eV": {"zero-point": -0.1, "spin–orbit": 0.0}, "dissociation_energy_of_La(OH)⁻_into_these_in_ωB97M-V_eV": 5.51}, {"dissociative attachment": "e⁻ + La(OH) → La + OH⁻", "eV": {"ωB97M-V": 3.69, "PBE0-D3(BJ)": 3.63, "r²SCAN-D4": 3.58, "B2GP-PLYP-D3(BJ)": 3.67, "CCSD(T)": 3.66}, "agreement": "They agree on its sign, and span 0.11 eV (3% of ωB97M-V's).", "of_which_eV": {"zero-point": -0.09, "spin–orbit": -0.11}, "dissociation_energy_of_La(OH)⁻_into_these_in_ωB97M-V_eV": 4.03}, {"ion pair": "e⁻ + La(OH) → La⁺ + OH⁻ + e⁻", "eV": {"ωB97M-V": 9.19, "PBE0-D3(BJ)": 9.13, "r²SCAN-D4": 9.11, "B2GP-PLYP-D3(BJ)": 9.26, "CCSD(T)": 9.33}, "agreement": "They agree on its sign, and span 0.22 eV (2% of ωB97M-V's).", "of_which_eV": {"zero-point": -0.09, "spin–orbit": -0.03}}]}], "notes": ["In ωB97M-V the lowest dissociative ionisation here is e⁻ + La(OH) → La⁺ + OH + 2 e⁻, at 10.89 eV. It's the lowest in the other methods too.", "In ωB97M-V the lowest dissociative attachment here is e⁻ + La(OH) → La + OH⁻, at 3.69 eV. It's the lowest in the other methods too."]}, "structures": [{"species": "La(OH)", "spin": "singlet", "spins_relaxed": ["singlet", "triplet"], "electronic_energies_of_other_low_spins_over_this_one_eV": {"triplet": {"ωB97M-V": 0.36, "PBE0-D3(BJ)": 0.12, "r²SCAN-D4": 0.06, "B2GP-PLYP-D3(BJ)": 0.3}}, "starts_relaxed": {"by the learned potential": 18, "by DFT": 10}, "in_ωB97X-D3(BJ)": {"parts": [{"part": "La", "count": 1, "Hirshfeld_charge_e": 0.28}, {"part": "OH", "count": 1, "distances_Å": {"La–O": 2.095}, "Hirshfeld_charge_e": -0.29}], "zero_point_energy_eV": 0.33, "harmonic_wavenumbers_cm⁻¹": "369 375 609 3965", "atoms_Å": "La 0.000 0.000 0.000; O -0.873 -1.743 0.767; H -1.276 -2.538 1.112"}}, {"species": "La(OH)⁺", "spin": "doublet", "⟨S²⟩_in_ωB97M-V": 0.75, "starts_relaxed": {"by the learned potential": 14, "by DFT": 5}, "in_ωB97X-D3(BJ)": {"parts": [{"part": "La", "count": 1, "Hirshfeld_charge_e": 1.23, "Hirshfeld_spin": 1.0}, {"part": "OH", "count": 1, "distances_Å": {"La–O": 2.071}, "Hirshfeld_charge_e": -0.23, "Hirshfeld_spin": 0.0}], "zero_point_energy_eV": 0.337, "harmonic_wavenumbers_cm⁻¹": "436 442 653 3914", "atoms_Å": "La 0.000 0.000 0.000; O -0.807 -1.761 0.733; H -1.180 -2.579 1.069"}}, {"species": "La(OH)⁻", "spin": "doublet", "⟨S²⟩_in_ωB97M-V": 0.76, "spins_relaxed": ["doublet", "quartet"], "starts_relaxed": {"by the learned potential": 28, "by DFT": 10}, "in_ωB97X-D3(BJ)": {"parts": [{"part": "La", "count": 1, "Hirshfeld_charge_e": -0.62, "Hirshfeld_spin": 0.99}, {"part": "OH", "count": 1, "distances_Å": {"La–O": 2.18}, "Hirshfeld_charge_e": -0.38, "Hirshfeld_spin": 0.01}], "zero_point_energy_eV": 0.308, "harmonic_wavenumbers_cm⁻¹": "230 236 512 3989", "atoms_Å": "La 0.000 0.000 0.000; O -0.875 -1.826 0.809; H -1.261 -2.625 1.159"}}], "notes_on_the_results": {"doubts": ["In the reference determinant of B2GP-PLYP-D3(BJ), La(OH)⁻ is a mixture of spins (⟨S²⟩ is 0.93, against 0.75 for a pure doublet), which makes B2GP-PLYP-D3(BJ) less sure.", "In the reference determinant of CCSD(T), La is a mixture of spins (⟨S²⟩ is 1.19, against 0.75 for a pure doublet), which makes CCSD(T) and B2GP-PLYP-D3(BJ) less sure.", "The lowest state of La(OH)⁺ at the neutral's structure differs from the neutral's by more than one electron's orbital, so a spectrum's first strong band may be another's.", "In the reference determinant of B2GP-PLYP-D3(BJ), La(OH)⁻ at the neutral's structure is a mixture of spins (⟨S²⟩ is 0.91, against 0.75 for a pure doublet), which makes B2GP-PLYP-D3(BJ) less sure."]}, "run_times": ["search over shapes, conformers and spins, with the learned potential OrbMol-v2 (3 atoms): 17 s on 4 vCPUs (AMD EPYC).", "ωB97X-D3(BJ) relaxations of a neutral species, with its vibrations, and its single points in four functionals and with spin–orbit coupling, and its ions at that structure, its Hartree–Fock orbitals and its dipole in small fields, in PySCF, 3 runs (1 to 3 atoms): 21 to 331 s each on 4 vCPUs (AMD EPYC).", "CCSD(T) in a quadruple-zeta basis, in PySCF, 9 runs (1 to 3 atoms): 8 to 225 s each on 4 vCPUs (AMD EPYC).", "search over the ions' shapes, conformers and spins, with the learned potential OrbMol-v2 (3 atoms): 17 s on 4 vCPUs (AMD EPYC).", "ωB97X-D3(BJ) relaxations of a cation, with its vibrations, and its single points in four functionals and with spin–orbit coupling, in PySCF, 3 runs (1 to 3 atoms): 16 to 105 s each on 4 vCPUs (AMD EPYC, Intel Xeon).", "ωB97X-D3(BJ) relaxations of an anion, with its vibrations, and its single points in four functionals and with spin–orbit coupling, in PySCF, 3 runs (1 to 3 atoms): 16 to 288 s each on 4 vCPUs (AMD EPYC).", "a repeat of a neutral's Hartree–Fock orbitals, in PySCF (3 atoms): 5 s on 16 vCPUs (AMD EPYC).", "a repeat of two charges' ωB97M-V single points, for the orbital between them, in PySCF (3 atoms): 28 s on 4 vCPUs (AMD EPYC)."]}